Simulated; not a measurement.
{"formula": "Rb6AgCl5", "space_group": "C2/m", "property": "band gap", "method": {"name": "HSE06, without phonons or spin–orbit coupling, but for the values that name the coupling", "program": "dft", "known_error": "In our tests on 80 compounds of Cu or Ag, HSE06 missed the measured gap by 0.35 eV on average, and was usually too narrow."}, "notes": ["HSE06's band edges were sought on its k-mesh, at points where the ground state's bands lie at or near their edges, and where its own levels pointed to a narrower gap. So a place that symmetry doesn't fix is usually taken from those bands, and is only rough.", "Coordinates of k are in the reciprocal axes of the conventional cell."], "values": {"band_gap_eV": 3.32, "gap_type": "indirect", "valence_top_at": "near k = (0.39, 0.98, −0.19)", "conduction_bottom_at": "zone-boundary point k = (0, 0, 0.5)", "least_direct_gap_eV": 3.36, "least_direct_gap_at": "zone-boundary point k = (0, 0, 0.5)", "band_gap_with_spin_orbit_eV": 3.32}, "structure": {"cell": {"a": 8.132, "b": 14.079, "c": 8.125, "beta": 109.52}, "sites": [["Rb", "4i", 0.2607, 0, 0.7433], ["Rb", "8j", 0.2409, 0.3266, 0.7435], ["Ag", "2a", 0, 0, 0], ["Cl", "2d", 0, 0.5, 0.5], ["Cl", "4g", 0, 0.3329, 0], ["Cl", "4h", 0, 0.1631, 0.5]], "relaxed_in": "r²SCAN+rVV10", "starting_structure": "a calculated one from the Alexandria database"}, "ground_state": {"method": "r²SCAN+rVV10", "program": "dft", "energy_above_hull_meV_per_atom": 65, "band_gap_eV": 3.0, "magnetic_order": "none"}, "notes_on_the_results": {"notes": ["Spin–orbit coupling doesn't change the gap in r²SCAN on this structure, and so is taken not to change HSE06's."]}, "run_times": {"this_property": ["HSE06 single point with band energies (12 atoms, 18 k-points, bands at 8 k-points): 10 s on 16 vCPUs (AMD EPYC).", "r²SCAN single point, 2 runs (12 atoms): 12 s (3×3×3 k-mesh) and 19 s (100 k-points) on 4 vCPUs (Intel Xeon).", "r²SCAN single point with band energies, 2 runs (12 atoms, 3×3×3 k-mesh): 6 s (bands at 76 k-points) and 13 s (bands at 59 k-points) on 16 vCPUs.", "r²SCAN single point with band energies (12 atoms, 3×3×3 k-mesh, bands at 17 k-points): 19 s on 4 vCPUs (Intel Xeon).", "r²SCAN+SOC single point with band energies (12 atoms, 3×3×3 k-mesh, with a search for the band edges over many further k-points): 12 s on 16 vCPUs (Intel Xeon).", "Together these used 14 vCPU-minutes.", "Of these, the runs added for a study of the band edges with spin–orbit coupling (methods run: r²SCAN, r²SCAN+SOC) used 12 vCPU-minutes.", "A calculation may also rest on runs that weren't added for it."]}}